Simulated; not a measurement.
{"formula": "Bi2AuF12", "space_group": "P-1", "property": "Mössbauer parameters", "of": {"nucleus": "197Au"}, "method": {"name": "r²SCAN+rVV10", "program": "dft", "known_error": "Those of linear gold(I) were 11 to 38% too small, and those of square-planar gold(III) up to 1.9 mm/s off, most of all where the measured one is near zero. These runs use the DFT code's usual PAW data, as the ground state did."}, "notes": ["The hyperfine field rests on the calculated magnetic order, leaves out its orbital and dipolar parts, which can be as large, and isn't given as a value. It has hardly been tested at this nucleus, and may be several times off.", "Spin–orbit coupling is left out, which can move the gradients at and beside Bi and Au. In our tests it moved some heavy elements' by next to nothing, and Bi's in Bi₂Se₃ by over half.", "The gradients are those of the magnetic state, whose order, uneven filling of the orbitals or slight distortion can give a site a gradient or an asymmetry that the structure's symmetry forbids.", "The line was fitted to shifts from −1.47 to +2.45 mm/s, so one outside that range may be further off.", "The remaining notes are on the crystal's structure and ground state.", "Without a U, the gap in r²SCAN+rVV10 of a compound with moments on an open d shell can be several times too narrow.", "With spin–orbit coupling a gap in r²SCAN+rVV10 is usually too narrow, so it needn't be nearer the real one than the gap without.", "r²SCAN+rVV10 can choose the wrong magnetic order, or give one to a crystal that really has none."], "caution": "The crystal's structure or ground state is in some doubt; see the notes after the results.", "structure": {"cell": {"a": 5.03, "b": 5.35, "c": 8.632, "alpha": 79.04, "beta": 90.68, "gamma": 72.26}, "sites": [["Bi", "2i", 0.2401, 0.5388, 0.7165], ["Au", "1a", 0, 0, 0], ["F", "2i", 0.1764, 0.3076, 0.933], ["F", "2i", 0.1412, 0.2727, 0.6159], ["F", "2i", 0.1502, 0.2304, 0.2805], ["F", "2i", 0.3148, 0.7701, 0.875], ["F", "2i", 0.3471, 0.7597, 0.5339], ["F", "2i", 0.3637, 0.6853, 0.2197]], "relaxed_in": "r²SCAN+rVV10", "starting_structure": "a guess, made by putting other elements into another crystal's structure, and relaxing or resizing it with learned potentials"}, "values": {"sites": {"Au": {"isomer_shift_mm_per_s": null, "quadrupole_splitting_mm_per_s": -2.57, "Vzz_1e21_V_per_m2": -24.1, "asymmetry": 0.14, "Vzz_axis": "at 89° to its shortest bond (to F)", "contact_hyperfine_field_T": null}}}, "ground_state": {"method": "r²SCAN+rVV10", "program": "dft", "energy_above_hull_meV_per_atom": 78, "magnetic_order": "antiferromagnetic"}, "notes_on_the_results": {"notes": ["The parameters are for atoms at rest. Velocities are for the γ ray of 77.3 keV. The splitting has the sign of eQVzz, for the ground level's tabulated quadrupole moment Q of +547 mb (Stone, IAEA, INDC(NDS)-0833, 2021).", "At Au the isomer shift comes out as −5.96 mm/s.", "At Au the calculation gives a contact hyperfine field of size 147.3 T.", "By Löwdin's projections in the DFT code, Au's d orbitals hold 9.16 electrons, and dxy + dx²−y² − (dxz + dyz)/2 − dz² is −0.60, with z along the axis of Vzz. These counts move charge from anions to cations, so they compare only between sites with like neighbours, and to about 0.03 electron. A positive imbalance makes Vzz more positive, but uneven p orbitals, which aren't counted, often outweigh it.", "The isomer shift is against a source in Pt, from the density at the nucleus by a straight line that is fitted to the measured shifts of 12 sites. It misses those by nearly a fifth of their range, so the shift isn't given as a value.", "The remaining notes are on the crystal's structure and ground state.", "The ground state's band edges weren't searched for again with spin–orbit coupling, so its gap with that may be too wide."]}, "run_times": {"this_property": ["r²SCAN+rVV10 single point with electric field gradients (30 atoms, 96 k-points, spin-polarised): 1.7 min on 16 vCPUs (Intel Xeon).", "r²SCAN+rVV10 single point (30 atoms, 96 k-points, spin-polarised): 82 s on 16 vCPUs (AMD EPYC).", "Together these used 49 vCPU-minutes."]}}